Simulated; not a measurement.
{"formula": "Cs2Sr2BiSb", "space_group": "P4mm", "property": "lattice thermal conductivity", "of": {"temperature_K": 300}, "method": {"name": "the phonons' Boltzmann equation with three-phonon, four-phonon and isotope scattering, and wave-like tunnelling between branches, on forces from r²SCAN+rVV10", "program": "The DFT code, phono3py 4.13 and FourPhonon 1.3, with our own scripts for the force constants", "known_error": "In our test of r²SCAN near 300 K on 44 crystals that are bonded in three dimensions, it lay typically 13% above single crystals' measured values and 50% above polycrystals', and one in ten was off by a factor of 2."}, "notes": ["Bi and Sb are ordered here on sites with like surroundings, over which a real sample may mix them at random. The conductivity is the ordered model's. Scattering by disorder is left out, so the disordered alloy's may be several times lower, above all where it mixes unlike masses.", "The conductivity is a mean over directions, for the perfect lattice as it is at 0 K, whether or not that survives to this temperature.", "The force constants were fitted to the forces in 156 randomly displaced supercells, with Born charges found by perturbation theory with r²SCAN.", "The strongest bonds set the cubic forces' share, which says little of a loosely held atom.", "The carriers' medians are weighted by the heat that each mode carries, and that of the free path needn't be the product of the other two. These medians follow whichever modes still carry the heat, so more scattering can raise them.", "Branches are counted from the lowest at each wavevector.", "The phonons' mesh has 2,025 wavevectors, and a listed mode's share of the heat is that of all its equivalent wavevectors together. The modes nearest Γ also stand for the longer waves that the mesh misses, so their shares, and those of the lowest frequencies, depend on the mesh. The four-phonon rates are sampled at random, so the lifetime and share of a mode that is scattered mostly that way can be far off.", "Tunnelling between branches is in the conductivity, and is left out of the shares of the heat and of the medians.", "An element's sites are numbered in the order in which the structure lists them.", "Wavevectors q are in the reciprocal axes of the conventional cell.", "The vibrations are calculated without spin–orbit coupling, which can shift them with such heavy atoms.", "The remaining notes are on the crystal's structure and ground state.", "Without spin–orbit coupling, the gap in r²SCAN+rVV10 of a compound of Pb, Bi or Po can be far wider than the real one, as it is in PbTe and Bi₂Te₃.", "With spin–orbit coupling a gap in r²SCAN+rVV10 is usually too narrow, so it needn't be nearer the real one than the gap without."], "values": {"conductivity_W_per_m_K": 0.89, "conductivity_by_axis_W_per_m_K": {"a": 1.0, "b": 1.0, "c": 0.59}, "isotopically_pure_conductivity_W_per_m_K": 0.89, "conductivity_in_100_nm_grains_W_per_m_K": 0.69, "conductivity_by_axis_within_one_100_nm_grain_W_per_m_K": {"a": 0.82, "b": 0.82, "c": 0.43}, "frequency_below_which_heat_is_carried_in_100_nm_grains_cm-1": {"50%": 36, "90%": 122}, "percent_of_heat_by_the_lowest_three_branches_in_100_nm_grains": 49, "lattice_thermal_diffusivity_mm2_per_s": 1.0, "isochoric_heat_capacity_MJ_per_m3_K": 0.85, "heat_carriers": {"median_free_path_nm": 16, "median_speed_km_per_s": 1.3, "median_lifetime_ps": 12, "percent_of_heat_capacity_that_carries_half_the_heat": 2.0}, "frequency_below_which_heat_is_carried_cm-1": {"50%": 23, "90%": 116}, "percent_of_heat_by_frequency_cm-1": {"0 to 20": 43, "20 to 40": 21, "40 to 60": 9, "60 to 80": 6, "80 to 100": 6, "100 to 120": 6, "120 to 140": 7, "over 140": 2}, "percent_of_heat_by_branch": {"1": 20, "2": 22, "3": 17, "4": 2, "5": 3, "6": 2, "7 to 18": 33}, "modes_that_carry_the_most_heat": [{"branch": 3, "at": "q = (1/15, 0, 0)", "equivalent_wavevectors": 4, "frequency_cm-1": 10, "speed_km_per_s": 2.6, "lifetime_ps": 82, "percent_of_heat": 3.2}, {"branch": 2, "at": "q = (1/15, 0, 1/9)", "equivalent_wavevectors": 8, "frequency_cm-1": 8, "speed_km_per_s": 1.4, "lifetime_ps": 160, "percent_of_heat": 3.1}, {"branch": 2, "at": "q = (1/15, 1/15, 1/9)", "equivalent_wavevectors": 8, "frequency_cm-1": 10, "speed_km_per_s": 1.6, "lifetime_ps": 89, "percent_of_heat": 2.1}, {"branch": 3, "at": "q = (1/15, 0, 1/9)", "equivalent_wavevectors": 8, "frequency_cm-1": 13, "speed_km_per_s": 2.3, "lifetime_ps": 36, "percent_of_heat": 2.1}, {"branch": 2, "at": "q = (1/15, 1/15, 0)", "equivalent_wavevectors": 4, "frequency_cm-1": 9, "speed_km_per_s": 1.6, "lifetime_ps": 140, "percent_of_heat": 2.0}, {"branch": 3, "at": "q = (0, 0, 1/9)", "equivalent_wavevectors": 2, "frequency_cm-1": 10, "speed_km_per_s": 2.4, "lifetime_ps": 94, "percent_of_heat": 1.9}, {"branch": 1, "at": "q = (1/15, 1/15, 1/9)", "equivalent_wavevectors": 8, "frequency_cm-1": 9, "speed_km_per_s": 1.4, "lifetime_ps": 77, "percent_of_heat": 1.4}, {"branch": 1, "at": "q = (1/15, 0, 1/9)", "equivalent_wavevectors": 8, "frequency_cm-1": 8, "speed_km_per_s": 1.5, "lifetime_ps": 54, "percent_of_heat": 1.4}], "heat_capacity_weighted_anharmonic_linewidth_percent_of_frequency": 3.5, "cubic_forces_at_classical_thermal_displacements_percent_of_harmonic": 22, "four_phonon_percent_of_heat_carrying_phonons_scattering": 19, "tunnelling_percent_of_conductivity": 6}, "structure": {"cell": {"a": 5.705, "c": 8.874}, "sites": [["Cs", "1a", 0, 0, 0], ["Cs", "1b", 0.5, 0.5, 0.2612], ["Sr", "2c", 0.5, 0, 0.6353], ["Bi", "1a", 0, 0, 0.4329], ["Sb", "1b", 0.5, 0.5, 0.8273]], "relaxed_in": "r²SCAN+rVV10", "starting_structure": "a calculated one from the Open Quantum Materials Database"}, "ground_state": {"method": "r²SCAN+rVV10", "program": "dft", "energy_above_hull_meV_per_atom": 0, "magnetic_order": "none"}, "notes_on_the_results": {"notes": ["The conductivity would be 26% higher without four-phonon scattering, and unchanged in the relaxation-time approximation.", "Our own correction for the longest sound waves, which phono3py's mesh samples poorly, gives 8% of the conductivity.", "The grains' walls are taken to scatter every phonon. The conductivity in grains includes 0.05 W/(m K) of tunnelling, which was calculated again with the walls' scattering added to the modes' widths. The values by axis within one grain include tunnelling.", "Tunnelling isn't calculated again for the mean values without four-phonon scattering and with one isotope of each element, but is held at 0.05 W/(m K).", "By the fitted force constants, the lowest optical mode at Γ is 33 cm⁻¹, moving the atoms mostly perpendicular to c, with 68% of its kinetic energy on Cs (55% on Cs1 and 13% on Cs2) and 16% on Bi; and the lowest mode of the waves that double the cell, at Z, is 13 cm⁻¹, moving the atoms mostly perpendicular to c, with 36% of its kinetic energy on Bi, 29% on Sr, 20% on Sb and 15% on Cs. Under 40 cm⁻¹ the fit can be off by tens of cm⁻¹, and can hide a weak instability. A mode can be low because its atoms are heavy, so these shares needn't show which atom is held most loosely.", "A separate calculation of its harmonic spectrum, by frozen waves, found no imaginary mode at its own wavevectors."]}, "run_times": {"this_property": ["Drawing of randomly displaced supercells: 1 s on 4 vCPUs (AMD EPYC).", "r²SCAN+rVV10 single point, 104 runs: from 4 s (18 atoms, 12 k-points) to 40 s (30 atoms, 2×2×2 k-mesh) on 16 vCPUs, summing to 25 min.", "r²SCAN+rVV10 single point, 56 runs: from 21 s (18 atoms, 6 k-points) to 43 s (24 atoms, 6 k-points) on 4 vCPUs (Intel Xeon), summing to 29 min.", "r²SCAN DFPT permittivity and Born charges with their ground state (6 atoms, 75 k-points, further k-points of its own for the field's response): 98 s on 4 vCPUs (Intel Xeon).", "phono3py and FourPhonon, phonon Boltzmann transport with three-phonon scattering and randomly sampled four-phonon processes, after a fit of force constants to given forces (6 atoms, 2,025 three-phonon q-points): 3.5 min on 16 vCPUs (AMD EPYC).", "Together these used 9.8 vCPU-hours."]}}